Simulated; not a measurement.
{"formula": "Bi3ScO6", "space_group": "P2_1/c", "property": "elastic stiffness", "method": {"name": "r²SCAN, from the stresses under strains of about 1% with the atoms relaxed, at 0 K", "program": "dft", "known_error": "In our tests of r²SCAN on semiconductors and insulators without moments, the bulk modulus was typically 6% from the measured one (167 crystals), and the shear modulus 4%, mostly too high (57)."}, "notes": ["The constants are the independent ones, in Voigt's notation, with x along a and y in the plane of a and b.", "The first three moduli are a polycrystal's, as Hill's means of Reuss's and Voigt's bounds, and they give the sound speeds and the Debye temperature. The hydrostatic bulk modulus is a single crystal's, in the limit of zero pressure. The minimum conductivity is Cahill's estimate of what vibrations alone would carry in the same solid fully disordered, at high temperature, and isn't the crystal's.", "An elastically stable crystal can still have unstable vibrations.", "The values leave out spin–orbit coupling.", "The remaining notes are on the crystal's structure and ground state.", "With spin–orbit coupling a gap in r²SCAN is usually too narrow, so it needn't be nearer the real one than the gap without."], "caution": "The crystal's structure or ground state is in some doubt; see the notes after the results.", "values": {"bulk_modulus_GPa": 127, "shear_modulus_GPa": 55.2, "young_modulus_GPa": 145, "poisson_ratio": 0.31, "elastically_stable": true, "elastic_constants_GPa": {"C11": 203, "C12": 93.1, "C13": 96.2, "C22": 215, "C23": 85.4, "C33": 184, "C44": 54.1, "C55": 67.3, "C66": 50.5, "C15": -4.0, "C25": -4.3, "C35": 17.5, "C46": -4.8}, "density_g_per_cm3": 8.71, "hydrostatic_bulk_modulus_GPa": 127, "bulk_modulus_bounds_GPa": [127, 128], "shear_modulus_bounds_GPa": [54.1, 56.2], "universal_anisotropy_index": 0.2, "bulk_over_shear_modulus": 2.31, "young_moduli_along_x_y_z_GPa": [137, 159, 122], "linear_compressibilities_along_x_y_z_per_TPa": [2.33, 2.37, 3.17], "longitudinal_sound_speed_km_per_s": 4.8, "transverse_sound_speed_km_per_s": 2.52, "mean_sound_speed_km_per_s": 2.81, "debye_temperature_K": 343, "minimum_lattice_thermal_conductivity_W_per_m_K": 0.91}, "structure": {"cell": {"a": 5.677, "b": 6.205, "c": 10, "beta": 123.83}, "sites": [["Bi", "2a", 0, 0, 0], ["Bi", "4e", 0.2321, 0.0329, 0.7446], ["Sc", "2d", 0.5, 0, 0.5], ["O", "4e", 0.1209, 0.1641, 0.4425], ["O", "4e", 0.2793, 0.6994, 0.4275], ["O", "4e", 0.4105, 0.0567, 0.2653]], "relaxed_in": "r²SCAN", "starting_structure": "a calculated one from the Alexandria database"}, "ground_state": {"method": "r²SCAN", "program": "dft", "energy_above_hull_meV_per_atom": 72, "magnetic_order": "none"}, "notes_on_the_results": {"notes": ["The remaining notes are on the crystal's structure and ground state.", "Another structure of this formula, one from Alexandria in space group R-3, lies 13 meV per atom below the crystal.", "Without spin–orbit coupling, a wide gap in r²SCAN of an oxide of Bi is typically within about 10% of the measured edge of absorption."]}, "run_times": {"this_property": ["r²SCAN relaxation in a fixed cell for the elastic constants, 9 runs (20 atoms, 72 k-points): from 11 s (3 steps) to 30 s (6 steps) on 16 vCPUs (AMD EPYC), summing to 3.1 min."]}}